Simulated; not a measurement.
{"formula": "Mn2Rh6B", "space_group": "Fm-3m", "property": "Bader charges", "method": {"name": "r²SCAN, with Bader's analysis of the density", "program": "our DFT code", "known_error": "In our tests on over 100 crystals, our DFT code's and VASP's mean charges of an element differed by 0.01 e in the median, and by about 0.3 e at most, in perchlorates, where our DFT code's match a calculation with all the electrons."}, "notes": ["A Bader charge is not an oxidation state: in a salt it's usually smaller, and in an alloy it also counts how the atoms share the space.", "Our own script averages the atoms' charges, and gives any maximum of the density on a bond between two like atoms of a non-metal or metalloid to those atoms.", "Electrons between the atoms, as in an electride, count as an atom's unless the density has a maximum there.", "The remaining notes are on the crystal's structure and ground state.", "r²SCAN can give a metal moments that are too large, or that the real one lacks, and can choose the wrong order."], "caution": "The crystal's structure or ground state is in some doubt; see the notes after the results.", "structure": {"cell": {"a": 7.839}, "sites": [["Mn", "8c", 0.25, 0.25, 0.25], ["Rh", "24e", 0.2594, 0, 0], ["B", "4a", 0, 0, 0]], "relaxed_in": "r²SCAN", "starting_structure": "a calculated one from the Open Quantum Materials Database"}, "values": {"mean_charges_e": {"Mn": 0.95, "Rh": -0.36, "B": 0.25}, "mean_basin_volumes_Å3": {"Mn": 10.6, "Rh": 15.6, "B": 5.3}}, "ground_state": {"method": "r²SCAN", "program": "our DFT code", "energy_above_hull_meV_per_atom": 13, "magnetic_order": "antiferromagnetic"}, "notes_on_the_results": {"notes": ["The remaining notes are on the crystal's structure and ground state.", "In its magnetic order, a distortion strains the crystal by up to 0.5%, which is averaged out in the structure that is given."]}, "run_times": {"this_property": ["Our DFT code, r²SCAN single point with Bader charges (18 atoms, 512 k-points, spin-polarised): 68 s on 16 vCPUs (AMD EPYC)."]}}